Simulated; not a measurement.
{"formula": "Se2O5", "space_group": "P2_1/c", "property": "vacancy", "of": {"defect": "O vacancy", "site": ["O", "4e", 0.2073, 0.154, 0.0384], "charge": 0}, "method": {"name": "r²SCAN+rVV10 supercell, relaxed in a fixed cell", "program": "dft", "known_error": "In 25 pure metals the vacancy's energy was 0.3 eV from the measured one on average and up to 1.1 eV off, and O's in twelve oxides 0.8 eV and up to 1.9; no alloy or metallic compound was checked, and of magnetic compounds only two oxides, whose O vacancies were 0.3 and 0.9 eV too high."}, "notes": ["It is in a supercell of 112 atoms that repeats every 11.4 Å.", "Only the neutral defect was calculated, though in a crystal with a gap a charged one may cost less.", "An element's sites are numbered in the order in which the structure lists them.", "The remaining notes are on the crystal's structure and ground state.", "The gap in r²SCAN+rVV10 is typically 20 to 30% too narrow, by our tests."], "caution": "Some of these results are doubtful; see the notes after them.", "structure": {"cell": {"a": 4.494, "b": 6.956, "c": 13.59, "beta": 92.37}, "sites": [["Se", "4e", 0.0015, 0.2033, 0.1291], ["Se", "4e", 0.1483, 0.2483, 0.8618], ["O", "4e", 0.2082, 0.6098, 0.8777], ["O", "4e", 0.2073, 0.154, 0.0384], ["O", "4e", 0.2062, 0.7567, 0.6408], ["O", "4e", 0.2332, 0.5167, 0.3446], ["O", "4e", 0.2476, 0.2103, 0.2294]], "relaxed_in": "r²SCAN+rVV10", "starting_structure": "a measured one from the Crystallography Open Database"}, "values": {"formation_energy_with_its_atom_put_in_its_element_eV": 0.17, "the_same_with_no_atom_moved_eV": 0.57, "element_as": "O₂ molecules", "change_of_net_moment_muB": 0.0}, "ground_state": {"method": "r²SCAN+rVV10", "program": "dft", "energy_above_hull_meV_per_atom": 81, "magnetic_order": "none"}, "notes_on_the_results": {"notes": ["Of the sites that DFT relaxed, the cheapest is O2.", "Relaxing moves the nearest atom, Se, by 0.13 Å inwards.", "The crystal's gap in r²SCAN+rVV10 is 3.65 eV, and the vacancy leaves no level deep in it, and no free electrons or holes. Its filled levels lie up to about 0.3 eV above the valence band, so any electrons that it frees lie there or lower.", "A learned potential (PET-OMat) gave DFT its first guesses, and found no other low minimum by pushing the atoms around this vacancy. Also relaxed: O1, 0.01 eV higher (its largest move is O's 0.24 Å); O5, 0.19 eV higher (its largest move is Se's 0.47 Å and its shortest new contact is O–Se at 1.86 Å); O4, 0.21 eV higher (its largest move is O's 1.17 Å and its shortest new contact is O–Se at 1.86 Å). A further site was relaxed only with that potential, which puts O3 higher, though it can misrank them.", "The crystal lies above a mixture that has elemental O, so O's chemical potential in it may be above the element's, which would raise the energy by as much.", "The remaining notes are on the crystal's structure and ground state.", "Learned potentials relaxed some other structures of this formula and put them higher, and DFT didn't calculate them, so one may still be lower."]}, "run_times": {"this_property": ["The learned potential PET-OMat, relaxations of a supercell with a vacancy (111 atoms, 5 defect positions): 6.1 min on 16 vCPUs (Intel Xeon).", "r²SCAN+rVV10 relaxation in a fixed cell, 7 runs (4 k-points): from 65 s (112 atoms, 7 steps) to 2.6 min (111 atoms, 17 steps) on 16 vCPUs (AMD EPYC), summing to 11 min.", "r²SCAN+rVV10 single point, 20 runs: from 7 s (28 atoms, 32 k-points) to 73 s (111 atoms, 8 k-points) on 16 vCPUs, summing to 15 min.", "r²SCAN+rVV10 single point (28 atoms, 16 k-points): 12 s on 4 vCPUs (Intel Xeon 6975P-C).", "Together these used 8.7 vCPU-hours.", "Its runs, timed or not, include those on the perfect crystal, but not any shared ones behind its element's energy."]}}